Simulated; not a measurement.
{"formula": "MgPd2Sb", "space_group": "P4/mmm", "property": "Bader charges", "method": {"name": "r²SCAN, with Bader's analysis of the density", "program": "our DFT code", "known_error": "In our tests on over 100 crystals, our DFT code's and VASP's mean charges of an element differed by 0.01 e in the median, and by about 0.3 e at most, in perchlorates, where our DFT code's match a calculation with all the electrons."}, "notes": ["A Bader charge is not an oxidation state: in a salt it's usually smaller, and in an alloy it also counts how the atoms share the space.", "Our own script averages the atoms' charges, and gives any maximum of the density on a bond between two like atoms of a non-metal or metalloid to those atoms.", "Electrons between the atoms, as in an electride, count as an atom's unless the density has a maximum there.", "The values leave out spin–orbit coupling."], "caution": "The crystal's structure or ground state is in some doubt; see the notes after the results.", "structure": {"cell": {"a": 4.364, "c": 3.606}, "sites": [["Mg", "1a", 0, 0, 0], ["Pd", "2e", 0, 0.5, 0.5], ["Sb", "1c", 0.5, 0.5, 0]], "relaxed_in": "r²SCAN", "starting_structure": "a calculated one from the Open Quantum Materials Database"}, "values": {"mean_charges_e": {"Mg": 1.62, "Pd": -0.8, "Sb": -0.03}, "mean_basin_volumes_Å3": {"Mg": 5.7, "Pd": 20.7, "Sb": 21.5}}, "ground_state": {"method": "r²SCAN", "program": "our DFT code", "energy_above_hull_meV_per_atom": 59, "magnetic_order": "none"}, "notes_on_the_results": {"notes": ["The remaining notes are on the crystal's structure and ground state.", "Another structure of this formula, one from the Materials Project in space group Fm-3m, lies 28 meV per atom below the crystal."]}, "run_times": {"this_property": ["Our DFT code, r²SCAN single point with Bader charges (4 atoms, 3,042 k-points): 30 s on 4 vCPUs (Intel Xeon)."]}}